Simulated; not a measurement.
{"formula": "Tl2SeI2Br4", "space_group": "I4/m", "property": "Bader charges", "method": {"name": "r²SCAN+rVV10, with Bader's analysis of the density", "program": "our DFT code", "known_error": "In our tests on over 100 crystals, our DFT code's and VASP's mean charges of an element differed by 0.01 e in the median, and by about 0.3 e at most, in perchlorates, where our DFT code's match a calculation with all the electrons."}, "notes": ["A Bader charge is not an oxidation state: in a salt it's usually smaller, and in an alloy it also counts how the atoms share the space.", "Our own script averages the atoms' charges, and gives any maximum of the density on a bond between two like atoms of a non-metal or metalloid to those atoms.", "The values leave out spin–orbit coupling.", "The remaining notes are on the crystal's structure and ground state.", "Without spin–orbit coupling, the gap in r²SCAN+rVV10 of a halide of Tl or Pb is typically about 10% too narrow."], "structure": {"cell": {"a": 7.244, "c": 11.211}, "sites": [["Tl", "4d", 0, 0.5, 0.25], ["Se", "2a", 0, 0, 0], ["I", "4e", 0, 0, 0.2504], ["Br", "8h", 0.1969, 0.2974, 0]], "relaxed_in": "r²SCAN+rVV10", "starting_structure": "a calculated one, made by putting other elements into a structure from the Materials Project or the Crystallography Open Database and relaxing it with the learned potential PET-OMat"}, "values": {"mean_charges_e": {"Tl": 0.7, "Se": 0.7, "I": -0.25, "Br": -0.4}, "mean_basin_volumes_Å3": {"Tl": 31.4, "Se": 16.6, "I": 40.6, "Br": 33.3}}, "ground_state": {"method": "r²SCAN+rVV10", "program": "our DFT code", "energy_above_hull_meV_per_atom": 20, "magnetic_order": "none"}, "run_times": {"this_property": ["Our DFT code, r²SCAN+rVV10 single point with Bader charges (9 atoms, 5×5×5 k-mesh): 36 s on 4 vCPUs (Intel Xeon)."]}}